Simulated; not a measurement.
{"formula": "MgSnSi4O10", "space_group": "P4/ncc", "property": "orbital make-up of the electronic states", "method": {"name": "r²SCAN, with Löwdin's projections of the states", "program": "our DFT code", "known_error": "In our tests on 61 crystals, our DFT code and VASP agreed within 0.05 eV on a centre and 1 point on a share nine times in ten, but another choice of orbitals often changes a share by 10 to 60% of itself, and typically moves a centre by 0.1 eV, or by 0.3 for an early metal's d and 0.7 for a metal's p."}, "notes": ["Our DFT code projects the states on free atoms' orbitals, made orthogonal by Löwdin's method, and our own script averages over energy, so counts and shares are approximate.", "A shell's centre is the mean energy of the middle 80% of its filled states, over all its element's atoms, and its marks are the means around their 10% and 90% points. Its count includes its share of the bonds, so a formally empty shell has one too.", "What a shell has below the lowest energy that is counted, as in the 2s bands of N, O and F, is left out, so its count can be short.", "Energies are from the valence-band top, and states are counted down to −12 eV, or −17 for Sn 5s. A shell may have gaps between its marks, so its centre is a mean and needn't be a level. Weight in a distant band can pull a mark far out, and the centre too.", "The shares of the highest filled and the lowest empty state are means over any states that are degenerate with them. Those within 0.3 eV can differ, since a flatter band nearby can outweigh that state.", "The rest of the states lies in shells that aren't named, such as most elements' outer s, or in no orbital, as between the atoms. Most metals' empty p shells aren't projected on, so their neighbours' counts and shares take in part of that weight.", "These states are calculated without spin–orbit coupling, which would split Sn 5p.", "The remaining notes are on the crystal's structure and ground state.", "The gap in r²SCAN is typically 20 to 30% too narrow, by our tests."], "values": {"filled_shells": {"Sn 5s": {"electrons_per_atom": 1.8, "centre_eV": -3.66, "lower_mark_eV": -6.7, "upper_mark_eV": -0.1}, "Sn 5p": {"electrons_per_atom": 1.0, "centre_eV": -3.31, "lower_mark_eV": -5.3, "upper_mark_eV": -0.1}, "Si 3p": {"electrons_per_atom": 0.9, "centre_eV": -6.0, "lower_mark_eV": -8.6, "upper_mark_eV": -3.1}, "O 2p": {"electrons_per_atom": 5.2, "centre_eV": -3.94, "lower_mark_eV": -8.0, "upper_mark_eV": -1.7}}, "shares_within_0.3_eV_of_the_valence_band_top_percent": {"O 2p": 47, "Sn 5s": 37, "Sn 5p": 11, "Si 3p": 1, "the rest": 5}, "shares_within_0.3_eV_of_the_conduction_band_bottom_percent": {"Sn 5p": 71, "O 2p": 12, "Sn 5s": 5, "Si 3p": 4, "the rest": 9}, "shares_of_the_highest_filled_state_percent": {"O 2p": 47, "Sn 5s": 39, "Sn 5p": 9, "Si 3p": 1, "the rest": 4}, "shares_of_the_lowest_empty_state_percent": {"Sn 5p": 71, "O 2p": 10, "Si 3p": 3, "Sn 5s": 2, "the rest": 14}}, "structure": {"origin_choice": 2, "cell": {"a": 7.45, "c": 14.754}, "sites": [["Mg", "4b", 0.75, 0.25, 0], ["Sn", "4c", 0.25, 0.25, 0.1219], ["Si", "16g", 0.0106, 0.6053, 0.1461], ["O", "8f", 0.5699, 0.4301, 0.25], ["O", "16g", 0.0095, 0.1813, 0.8702], ["O", "16g", 0.0359, 0.6593, 0.4247]], "relaxed_in": "r²SCAN", "starting_structure": "a calculated one from the Materials Project"}, "ground_state": {"method": "r²SCAN", "program": "our DFT code", "energy_above_hull_meV_per_atom": 99, "magnetic_order": "none"}, "run_times": {"this_property": ["Our DFT code, r²SCAN single point with density of states (64 atoms, 48 k-points, 256-point k-mesh for the density of states): 2.9 min on 16 vCPUs (Intel Xeon)."]}}